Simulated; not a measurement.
{"series": "on α-cristobalite SiO₂(101) with 4.9 single silanols per nm²: first MCl₂ binds at O–H and loses Cl as HCl; and in this step Sb(SiMe₃)₃ binds to the grafted group, whose Cl leaves with one SiMe₃", "what_changes": "the central atom M", "about": "These values are gathered from the members' own records, and the series may have further members that aren't given here. A pair of members is compared in the methods that have both. The methods disagree on it if two put it in opposite orders, each by more than any stated margin, and it's otherwise too close to tell if one is within that margin. Signs are counted likewise. A percentage is null where the mean size is within the margin. Agreement between methods doesn't show that they're right.", "quantities": [{"quantity": "the barrier from the lowest earlier minimum on the surface to the saddle, in eV"}, {"quantity": "the largest rise on the whole way from the reactants to the products, any desorption included, in eV"}, {"quantity": "the saddle's energy from the gas, in eV"}, {"quantity": "the adsorption energy, in eV", "methods_and_checks": ["Plane-wave PAW DFT on slabs in the DFT code, with no zero-point terms. A learned potential proposed the structures, r²SCAN+rVV10 converged them, and any other method is a single point on those. This sort of step hasn't been checked against measurements. Where 17 of our saddles' energies from the gas were set against experiments, mostly for small molecules on silicon and metals, r²SCAN+rVV10 was off by 0.38 eV on average (70% of their mean size), and too low in 16. On the same structures the error was 0.30 eV (55%) in rev-vdW-DF2, 0.28 eV (51%) in RPBE. RPBE has no dispersion term, so can put a state that dispersion binds, as it does a large adsorbed molecule, far too high. The methods' agreement is therefore also counted without it."], "members": [{"member": "Sn", "r²SCAN+rVV10": -1.16, "HSE06-D3(BJ)": -1.38, "rev-vdW-DF2": -1.05, "RPBE": 0.02, "ωB97M-V": -1.17}, {"member": "Zn", "note": "Its own record lists a doubt.", "r²SCAN+rVV10": -1.53, "HSE06-D3(BJ)": -1.72, "rev-vdW-DF2": -1.39, "RPBE": -0.17, "ωB97M-V": -1.59}], "agreement": {"margin": 0.03, "all methods but RPBE": {"on_each_member's_sign": {"agree": 2, "disagree": 0}, "on_each_pair's_order": {"agree": 1, "disagree": 0}}, "all methods": {"on_each_member's_sign": {"agree": 1, "disagree": 0, "too_close_to_tell": 1}, "on_each_pair's_order": {"agree": 1, "disagree": 0}}, "HSE06-D3(BJ) against r²SCAN+rVV10": {"on_each_member's_sign": {"agree": 2, "disagree": 0}, "on_each_pair's_order": {"agree": 1, "disagree": 0}, "mean_difference": -0.205, "mean_absolute_difference_as_percent_of_the_mean_size": 15.2, "mean_absolute_difference_in_changes_between_members_as_percent_of_their_mean_size": 8.1}, "rev-vdW-DF2 against r²SCAN+rVV10": {"on_each_member's_sign": {"agree": 2, "disagree": 0}, "on_each_pair's_order": {"agree": 1, "disagree": 0}, "mean_difference": 0.125, "mean_absolute_difference_as_percent_of_the_mean_size": 9.3, "mean_absolute_difference_in_changes_between_members_as_percent_of_their_mean_size": 8.1}, "ωB97M-V against r²SCAN+rVV10": {"on_each_member's_sign": {"agree": 2, "disagree": 0}, "on_each_pair's_order": {"agree": 1, "disagree": 0}, "mean_difference": -0.035, "mean_absolute_difference_as_percent_of_the_mean_size": 2.6, "mean_absolute_difference_in_changes_between_members_as_percent_of_their_mean_size": 13.5}, "RPBE against r²SCAN+rVV10": {"on_each_member's_sign": {"agree": 1, "disagree": 0, "too_close_to_tell": 1}, "on_each_pair's_order": {"agree": 1, "disagree": 0}, "mean_difference": 1.27, "mean_absolute_difference_as_percent_of_the_mean_size": 94.4, "mean_absolute_difference_in_changes_between_members_as_percent_of_their_mean_size": 48.6}}}, {"quantity": "the reaction energy, in eV", "methods_and_checks": ["Plane-wave PAW DFT on slabs in the DFT code, with no zero-point terms. A learned potential proposed the structures, r²SCAN+rVV10 converged them, and any other method is a single point on those. This sort of step hasn't been checked against measurements. Where 17 of our saddles' energies from the gas were set against experiments, mostly for small molecules on silicon and metals, r²SCAN+rVV10 was off by 0.38 eV on average (70% of their mean size), and too low in 16. On the same structures the error was 0.30 eV (55%) in rev-vdW-DF2, 0.28 eV (51%) in RPBE. RPBE has no dispersion term, so can put a state that dispersion binds, as it does a large adsorbed molecule, far too high. The methods' agreement is therefore also counted without it."], "members": [{"member": "Sn", "r²SCAN+rVV10": -0.35, "HSE06-D3(BJ)": -0.43, "rev-vdW-DF2": -0.26, "RPBE": 0.14, "ωB97M-V": -0.37}, {"member": "Zn", "note": "Its own record lists a doubt.", "r²SCAN+rVV10": -0.73, "HSE06-D3(BJ)": -0.76, "rev-vdW-DF2": -0.71, "RPBE": -0.29, "ωB97M-V": -0.76}], "agreement": {"margin": 0.03, "all methods but RPBE": {"on_each_member's_sign": {"agree": 2, "disagree": 0}, "on_each_pair's_order": {"agree": 1, "disagree": 0}}, "all methods": {"on_each_member's_sign": {"agree": 1, "disagree": 1}, "on_each_pair's_order": {"agree": 1, "disagree": 0}}, "HSE06-D3(BJ) against r²SCAN+rVV10": {"on_each_member's_sign": {"agree": 2, "disagree": 0}, "on_each_pair's_order": {"agree": 1, "disagree": 0}, "mean_difference": -0.055, "mean_absolute_difference_as_percent_of_the_mean_size": 10.2, "mean_absolute_difference_in_changes_between_members_as_percent_of_their_mean_size": 13.2}, "rev-vdW-DF2 against r²SCAN+rVV10": {"on_each_member's_sign": {"agree": 2, "disagree": 0}, "on_each_pair's_order": {"agree": 1, "disagree": 0}, "mean_difference": 0.055, "mean_absolute_difference_as_percent_of_the_mean_size": 10.2, "mean_absolute_difference_in_changes_between_members_as_percent_of_their_mean_size": 18.4}, "ωB97M-V against r²SCAN+rVV10": {"on_each_member's_sign": {"agree": 2, "disagree": 0}, "on_each_pair's_order": {"agree": 1, "disagree": 0}, "mean_difference": -0.025, "mean_absolute_difference_as_percent_of_the_mean_size": 4.6, "mean_absolute_difference_in_changes_between_members_as_percent_of_their_mean_size": 2.6}, "RPBE against r²SCAN+rVV10": {"on_each_member's_sign": {"agree": 1, "disagree": 1}, "on_each_pair's_order": {"agree": 1, "disagree": 0}, "mean_difference": 0.465, "mean_absolute_difference_as_percent_of_the_mean_size": 86.1, "mean_absolute_difference_in_changes_between_members_as_percent_of_their_mean_size": 13.2}}}]}